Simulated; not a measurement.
{"formula": "Sc4Ni3Ir", "space_group": "Pmmm", "property": "electric field gradients and quadrupole couplings", "method": {"name": "r²SCAN", "program": "our DFT code", "known_error": "These runs use's own PAW data, which differ from the ground state's."}, "notes": ["The gradients are for atoms at rest. Vzz is the tensor's principal value of largest size. A coupling is the size of eQVzz/h, for the isotope's tabulated quadrupole moment Q (Stone, IAEA, INDC(NDS)-0833, 2021). A site's number counts its element's sites in the structure's order.", "Spin–orbit coupling is left out, which can move the gradients at and beside Ir. In our tests it moved some heavy elements' by next to nothing, and Bi's in Bi₂Se₃ by over half."], "caution": "Some of these results are doubtful; see the notes after them.", "structure": {"cell": {"a": 3.137, "b": 4.505, "c": 8.996}, "sites": [["Sc", "1a", 0, 0, 0], ["Sc", "1c", 0, 0, 0.5], ["Sc", "2r", 0, 0.5, 0.2464], ["Ni", "1f", 0.5, 0.5, 0], ["Ni", "2s", 0.5, 0, 0.2507], ["Ir", "1h", 0.5, 0.5, 0.5]], "relaxed_in": "r²SCAN", "starting_structure": "a calculated one from the Alexandria database"}, "values": {"sites": {"Sc1": {"Vzz_1e21_V_per_m2": -0.28, "asymmetry": 0.08, "isotope": "45Sc", "quadrupole_coupling_size_MHz": 1.48, "highest_NQR_line_MHz": 0.316}, "Sc2": {"Vzz_1e21_V_per_m2": -2.55, "asymmetry": 0.67, "isotope": "45Sc", "quadrupole_coupling_size_MHz": 13.5, "highest_NQR_line_MHz": 2.77}, "Sc3": {"Vzz_1e21_V_per_m2": -1.26, "asymmetry": 0.54, "isotope": "45Sc", "quadrupole_coupling_size_MHz": 6.7, "highest_NQR_line_MHz": 1.39}, "Ni1": {"Vzz_1e21_V_per_m2": 0.21, "asymmetry": 0.86, "isotope": "61Ni", "quadrupole_coupling_size_MHz": 0.819, "highest_NQR_line_MHz": 0.458}, "Ni2": {"Vzz_1e21_V_per_m2": null}, "Ir": {"Vzz_1e21_V_per_m2": -5.9, "asymmetry": 0.54, "Vzz_axis": "along a", "isotope": "191Ir", "quadrupole_coupling_size_MHz": 116, "highest_NQR_line_MHz": 61.0}}}, "ground_state": {"method": "r²SCAN", "program": "our DFT code", "energy_above_hull_meV_per_atom": 9, "magnetic_order": "none"}, "notes_on_the_results": {"notes": ["In 10²¹ V/m², Vzz comes out as −0.05 (asymmetry 0.93) at Ni2. That isn't given as a value, since it changes much with the k-points.", "By Löwdin's projections in our DFT code, Ir's d orbitals hold 8.15 electrons, and dxy + dx²−y² − (dxz + dyz)/2 − dz² is +0.06, with z along the axis of Vzz. These counts move charge from anions to cations, so they compare only between sites with like neighbours, and to about 0.03 electron. A positive imbalance makes Vzz more positive, but uneven p orbitals, which aren't counted, often outweigh it.", "The gradient at Ir is less sure than the known error says.", "The gradient at Ni1 is less sure than the known error says. In our repeats of gradients over 0.3 × 10²¹ V/m² that passed our other checks, our DFT code's and VASP's sizes differed by over a quarter at 17 of 48 sites of Ni, against 4% of the sites of most other elements.", "At Sc1, Sc2, Sc3 and Ni1, a coarser mesh of k-points may change the gradient by up to a quarter, or by 0.04 × 10²¹ V/m² where it is small.", "Where the asymmetry is near 1, Vzz's sign and axis say little."]}, "run_times": {"this_property": ["Our DFT code, r²SCAN single point with electric field gradients (8 atoms, 3,136 k-points): 4.2 min on 4 vCPUs (Intel Xeon).", "Our DFT code, r²SCAN single point with electric field gradients on a coarser k-mesh as a check (8 atoms, 1,400 k-points): 74 s on 4 vCPUs (Intel Xeon).", "Our DFT code, r²SCAN single point (8 atoms, 704 k-points): 38 s on 4 vCPUs (AMD EPYC).", "Together these used 24 vCPU-minutes."]}}